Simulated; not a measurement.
{"formula": "PtCuAu", "space_group": "Cmcm", "property": "electric field gradients and quadrupole couplings", "method": {"name": "r²SCAN", "program": "dft", "known_error": "These runs use's own PAW data, which differ from the ground state's."}, "notes": ["The gradients are for atoms at rest. Vzz is the tensor's principal value of largest size. A coupling is the size of eQVzz/h, for the isotope's tabulated quadrupole moment Q (Stone, IAEA, INDC(NDS)-0833, 2021).", "Spin–orbit coupling is left out, which can move the gradients at and beside Pt and Au. In our tests it moved some heavy elements' by next to nothing, and Bi's in Bi₂Se₃ by over half.", "We haven't compared a gradient at Pt with measurement, so the known error doesn't cover it."], "caution": "Some of these results are doubtful; see the notes after them.", "structure": {"cell": {"a": 3.754, "b": 11.889, "c": 4}, "sites": [["Pt", "4c", 0, 0.2467, 0.25], ["Cu", "4c", 0, 0.589, 0.25], ["Au", "4c", 0, 0.9208, 0.25]], "relaxed_in": "r²SCAN", "starting_structure": "a calculated one from the Alexandria database"}, "values": {"sites": {"Pt": {"Vzz_1e21_V_per_m2": 4.03, "asymmetry": 0.01}, "Cu": {"Vzz_1e21_V_per_m2": -0.6, "asymmetry": 0.7, "isotope": "63Cu", "quadrupole_coupling_size_MHz": 3.21, "highest_NQR_line_MHz": 1.73}, "Au": {"Vzz_1e21_V_per_m2": 8.0, "asymmetry": 0.66, "Vzz_axis": "along a", "isotope": "197Au", "quadrupole_coupling_size_MHz": 106, "highest_NQR_line_MHz": 56.6}}}, "ground_state": {"method": "r²SCAN", "program": "dft", "energy_above_hull_meV_per_atom": 63, "magnetic_order": "none"}, "notes_on_the_results": {"notes": ["By Löwdin's projections in the DFT code, Au's d orbitals hold 9.72 electrons, and dxy + dx²−y² − (dxz + dyz)/2 − dz² is −0.02, with z along the axis of Vzz. These counts move charge from anions to cations, so they compare only between sites with like neighbours, and to about 0.03 electron. A positive imbalance makes Vzz more positive, but uneven p orbitals, which aren't counted, often outweigh it.", "The gradient at Pt is what is left of large parts that cancel.", "The gradient at Au is less sure than the known error says. Those of linear gold(I) were 11 to 38% too small, and those of square-planar gold(III) up to 1.9 mm/s off, most of all where the measured one is near zero.", "At Pt and Cu, a coarser mesh of k-points may change the gradient by up to a quarter, or by 0.04 × 10²¹ V/m² where it is small."]}, "run_times": {"this_property": ["r²SCAN single point with electric field gradients (6 atoms, 4,500 k-points): 1.9 min on 4 vCPUs (Intel Xeon).", "r²SCAN single point with electric field gradients on a coarser k-mesh as a check (6 atoms, 2,112 k-points): 23 s on 4 vCPUs (Intel Xeon).", "r²SCAN single point (6 atoms, 972 k-points): 57 s on 4 vCPUs (Intel Xeon).", "Together these used 13 vCPU-minutes."]}}